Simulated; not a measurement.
{"formula": "CaPbTi2O6", "space_group": "Amm2", "property": "band gap", "method": {"name": "HSE06, without phonons or spin–orbit coupling, but for the values that name the coupling", "program": "dft", "known_error": "In our tests on 25 oxides of early transition metals to which it gave 2 to 4 eV, HSE06 missed the measured gap, mostly an edge of absorption, by 0.4 eV on average, and was usually too wide."}, "notes": ["The change that spin–orbit coupling makes to the gap is from HSE06 made self-consistent with it.", "Coordinates of k are in the reciprocal axes of the conventional cell."], "structure": {"cell": {"a": 3.752, "b": 7.552, "c": 8.99}, "sites": [["Ca", "2a", 0, 0, 0], ["Pb", "2a", 0, 0, 0.477], ["Ti", "4e", 0.5, 0.2453, 0.7131], ["O", "2b", 0.5, 0, 0.1842], ["O", "2b", 0.5, 0, 0.6359], ["O", "4d", 0, 0.2459, 0.6549], ["O", "4e", 0.5, 0.204, 0.9052]], "relaxed_in": "r²SCAN", "starting_structure": "a calculated one from the Materials Project"}, "values": {"band_gap_eV": 3.71, "gap_type": "direct", "valence_top_at": "zone-boundary point k = (0, 0, 1)", "conduction_bottom_at": "zone-boundary point k = (0, 0, 1)", "least_direct_gap_eV": 3.71, "band_gap_with_spin_orbit_eV": 3.69, "least_direct_gap_with_spin_orbit_eV": 3.69}, "ground_state": {"method": "r²SCAN", "program": "dft", "energy_above_hull_meV_per_atom": 13, "band_gap_eV": 2.73, "band_gap_with_spin_orbit_eV": 2.71, "magnetic_order": "none"}, "run_times": {"this_property": ["HSE06 single point with band energies (10 atoms, 90 k-points, bands at 5 k-points): 12 s on 16 vCPUs (AMD EPYC).", "HSE06 single point with band energies (10 atoms, 45 k-points, bands at 2 k-points): 5 s on 16 vCPUs (AMD EPYC).", "HSE06+SOC single point with band energies (10 atoms, 45 k-points, bands at 2 k-points): 33 s on 16 vCPUs (AMD EPYC).", "Together these used 13 vCPU-minutes."]}}